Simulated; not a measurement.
{"formula": "Ti4Mn3Cu", "space_group": "Pmmm", "property": "plasma frequency and Fermi velocity", "method": {"name": "r²SCAN", "program": "The DFT code and BoltzTraP2 26.3.1", "known_error": "In our tests on 28 metals, its plasma frequencies missed the measured ones by 13% in the median and were mostly too high, most of all in the magnets Fe and FeSn, at 1.7 and 2.6 times the measured."}, "notes": ["BoltzTraP2 interpolated the bands from 756 irreducible k-points. The sums over the Fermi surface are at 300 K, without spin–orbit coupling. The plasma frequency is Drude's, unscreened. All electrons are taken to have one mean free path λ, which isn't calculated. Correlations that make electrons heavier are left out.", "These are the figures of the magnetic order that is given, and can change much with that order.", "The remaining notes are on the crystal's structure and ground state.", "r²SCAN can give a metal moments that are too large, or that the real one lacks, and can choose the wrong order."], "structure": {"cell": {"a": 3.038, "b": 4.372, "c": 8.729}, "sites": [["Ti", "1a", 0, 0, 0], ["Ti", "1c", 0, 0, 0.5], ["Ti", "2r", 0, 0.5, 0.2523], ["Mn", "1f", 0.5, 0.5, 0], ["Mn", "2s", 0.5, 0, 0.243], ["Cu", "1h", 0.5, 0.5, 0.5]], "relaxed_in": "r²SCAN", "starting_structure": "a calculated one from the Alexandria database"}, "values": {"plasma_frequency_eV": 4.36, "rms_fermi_velocity_1e5_m_per_s": 3.23, "resistivity_times_mean_free_path_1e-16_ohm_m2": 9.42, "lowest_plasma_frequency_eV": 3.78, "highest_plasma_frequency_eV": 4.82, "resistivity_times_mean_free_path_along_best_axis_1e-16_ohm_m2": 6.83, "resistivity_times_mean_free_path_along_worst_axis_1e-16_ohm_m2": 14.2, "spin_polarisation_of_current_percent": 27}, "ground_state": {"method": "r²SCAN", "program": "dft", "energy_above_hull_meV_per_atom": 27, "magnetic_order": "ferrimagnetic"}, "notes_on_the_results": {"notes": ["The plasma frequency is 4.82 eV along a, 4.41 along b and 3.78 along c, with a root mean square of 4.36.", "The resistivity times λ is 6.83 × 10⁻¹⁶ Ω m² along a, 9.81 along b and 14.2 along c, with a harmonic mean of 9.42.", "The mean plasma frequency is 3.48 eV for the majority spin and 2.63 eV for the minority spin, which add in squares. In these sums the two spins have 0.31 and 0.70 states per eV and atom, with root-mean-square velocities of 4.64 and 2.34 × 10⁵ m/s. With one relaxation time, the current's spin polarisation is 27%, in favour of the majority spin.", "The remaining notes are on the crystal's structure and ground state.", "Another structure of this formula, one built by analogy with a form of Ti₄Re₃Cu, in space group P4/mmm, lies 18 meV per atom below the crystal."]}, "run_times": {"this_property": ["r²SCAN single point with band energies, 6 runs (8 atoms, 704 k-points, spin-polarised): from 17 s (bands at 320 k-points) to 51 s (bands at 120 k-points) on 16 vCPUs (Intel Xeon), summing to 3.0 min.", "BoltzTraP2, band interpolation and Boltzmann transport, 3 runs (8 atoms, 18 bands): from 12 s (120 irreducible k-points) to 15 s (756 irreducible k-points) on 4 vCPUs (AMD EPYC), summing to 41 s.", "Together these used 52 vCPU-minutes."]}}